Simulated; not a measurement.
{"material": "amorphous Ge₁₇Ag₁₀Se₄₅S₂₈", "nominal_atomic_percent": {"Ag": 10.0, "Ge": 17.0, "S": 28.0, "Se": 45.0}, "how_its_cells_were_made": "The learned potential PET-MAD-S 1.6 cooled 6 melts of about 100 atoms (starting temperature 1100 to 1300 K) at 12 to 15 K/ps, under 1 GPa and with its pressure corrected to DFT's, to 45% of their starting temperature, and then to 300 K in a few ps. VASP, in r²SCAN+rVV10 without spin, then relaxed each glass's atoms and volume at 0 K. The melts were cooled under a load, which was chosen to bring six trial glasses near their measured densities. So fast a quench leaves more disorder than a real glass has, and the composition may really crystallise or unmix.", "cell": "Number 1 of 6. One cell's values scatter about the glass's.", "atoms_in_the_cell": {"Ag": 10, "Ge": 17, "S": 28, "Se": 45}, "structure": {"method": "A learned potential's quench, last relaxed in r²SCAN+rVV10 by our DFT code.", "cubic_cell_side_angstrom": 13.853, "positions_angstrom": {"Ag": [[11.55, 3.38, 13.26], [7.77, 9.09, 1.64], [5.75, 6.92, 2.05], [7.38, 13.68, 0.46], [0.72, 7.86, 7.06], [4.62, 12.91, 3.64], [13.06, 7.98, 9.76], [0.57, 3.83, 9.95], [13.06, 6.1, 2.21], [0.82, 4.17, 5.67]], "Ge": [[2.12, 13.48, 6.37], [3.01, 2.29, 3.54], [5.32, 10.95, 13.83], [8.45, 4.93, 7.95], [9.16, 5.93, 1.31], [10.22, 10.54, 8.27], [7.98, 11.08, 5.98], [3.03, 12.83, 12.05], [3.72, 5.34, 4.72], [10.31, 13.68, 4.54], [9.17, 2.35, 2.12], [13.1, 11.23, 5.91], [11.39, 7.52, 12.98], [4.05, 11.93, 8.99], [12.14, 12.53, 13.61], [13.44, 0.81, 11.9], [11.6, 4.57, 5.86]], "S": [[5.35, 10.08, 8.77], [0.02, 11.36, 0.6], [12.6, 2.68, 11.07], [9.84, 5.55, 9.66], [10.1, 12.12, 0.82], [3.78, 12.59, 0.28], [7.99, 8.85, 6.14], [9.47, 6.44, 12.97], [9.04, 10.66, 13.67], [11.41, 6.36, 8.59], [7.81, 0.48, 4.47], [1.91, 11.28, 9.44], [12.05, 2.44, 5.33], [2.06, 10.9, 11.47], [4.24, 3.17, 5.16], [5.78, 11.43, 5.65], [7.18, 5.04, 1.47], [9.69, 11.5, 4.6], [6.55, 6.13, 8.01], [12.53, 4.76, 7.96], [13.11, 0.67, 0.26], [1.15, 3.35, 3.21], [8.56, 12.01, 7.93], [5.81, 10.47, 2.03], [10.68, 0.77, 2.5], [12.94, 5.8, 4.66], [10.63, 1.27, 6.3], [4.92, 12.88, 10.83]], "Se": [[9.61, 7.72, 2.71], [6.37, 6.62, 10.18], [9.37, 5.37, 5.81], [1.52, 2.75, 7.72], [0.35, 0.74, 7.44], [3.39, 7.9, 2.12], [9.67, 1.94, 12.34], [4.6, 2.24, 1.78], [4.15, 13.82, 7.53], [2.88, 5.86, 12.33], [13.3, 6.27, 12.23], [5.82, 6.38, 4.55], [2.75, 9.26, 4.01], [10.73, 4.14, 1.8], [7.34, 11.7, 12.55], [0.05, 9.29, 13.72], [0.44, 9.14, 3.35], [4.27, 4.05, 12.6], [12.7, 12.85, 4.27], [10.18, 8.75, 6.74], [2.35, 0.0, 4.0], [4.48, 9.01, 12.67], [2.58, 6.01, 6.64], [2.43, 5.64, 9.91], [7.92, 2.62, 8.19], [2.4, 5.63, 2.66], [7.63, 2.62, 3.89], [12.42, 11.41, 8.21], [11.93, 8.43, 1.26], [12.13, 12.78, 11.27], [13.64, 4.71, 0.09], [6.16, 7.6, 13.43], [7.02, 12.91, 2.86], [12.96, 8.89, 5.29], [9.53, 9.84, 10.42], [4.23, 8.75, 7.46], [6.18, 2.98, 9.79], [5.41, 9.21, 5.31], [7.2, 4.59, 11.12], [1.65, 11.16, 6.3], [11.66, 9.42, 11.47], [3.26, 2.19, 13.71], [1.85, 0.85, 11.15], [7.95, 2.28, 0.02], [1.74, 7.89, 9.54]]}}, "density": {"method": "The volume that VASP's r²SCAN+rVV10 gave after the learned potential's quench.", "known_error": "It was about 4% under the measured density in 32 chalcogenide glasses and films.", "g_per_cm3": 4.23}, "thermal_conductivity": {"method": "Calculated by the harmonic theory of Allen and Feldman, in r²SCAN+rVV10 without spin, by our plane-wave PAW DFT code. That relaxed the cell's atoms again at its volume, to 0.003 eV/Å, and found its force constants by perturbation theory, at 420 eV and Γ. They were interpolated to 4×4×4 wavevectors. The long-ranged forces of the Born charges are left out in this cell, where the filled and empty levels at that k-point, which may be a defect's, lie within 0.5 eV, and the levels there are smeared by 0.05 eV. A mode's diffusivity sums its couplings to the others by the heat flux, and we gave that sum's delta function a Gaussian's standard deviation of 0.46 meV, which is four spacings of the lower half of the modes. The modes have Bose–Einstein statistics, and the structure is frozen at every temperature. Anharmonicity, the long free paths of sound waves, any electrons' heat and a film's interfaces are left out.", "known_error": "It usually reads low, and it failed its check on changes. For about 35 chalcogenide glasses and films at room temperature, it gave a median of about 0.75 of the measured value, and 0.6 to 1.15 for eight in ten. Most bulk selenides read about 0.7, as did Ge₂Sb₂Te₅, the best-measured film, while one laboratory's films and two Te-rich glasses mostly read high. It followed the changes among bulk Ge–Ga–Se glasses, but among like tellurides it did worse than assuming none. Other temperatures are unchecked, and many such glasses soften or crystallise below 600 K.", "cautions": ["Some of these results are doubtful; see the notes after them."], "at_300_k_w_per_m_k": 0.174, "along_x_y_and_z_at_300_k_w_per_m_k": [0.178, 0.187, 0.157], "by_temperature_w_per_m_k": {"100 K": 0.156, "150 K": 0.166, "200 K": 0.171, "250 K": 0.173, "300 K": 0.174, "400 K": 0.175, "500 K": 0.176, "600 K": 0.176}, "notes_on_the_results": {"cautions": ["In this cell, some interpolated modes away from Γ are imaginary, and are left out."]}}, "run_times": ["r²SCAN+rVV10 relaxation, perturbation theory and Allen–Feldman sums in our DFT code (100 atoms): 2,221 s on 16 vCPUs (AMD EPYC)."]}